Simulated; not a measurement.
{"formula": "CuInS2", "space_group": "I-42d", "property": "point defect", "of": {"defect": "Sn on In's site"}, "method": {"name": "r²SCAN supercell at one k-point, searched from several starting structures in PBEsol, corrected for its size, and set against HSE06's band edges", "program": "VASP 6.6.1, with our DFT code for the band edges and the permittivity, and pydefect 0.10.1 for the correction", "known_error": "Twenty donors' levels were 0.15 eV from measured ones on average, but the seven deeper than 0.1 eV were 0.4 off and the worst 1.4; formation energies were 0.5 eV off for Schottky and Frenkel pairs, nearly all in halides, and a like calculation of neutral oxygen vacancies was 0.8 eV off."}, "notes": ["Charges from +1 to −1 were calculated, in a supercell of 48 atoms whose images lie 10.4 Å apart. There, at one mean-value k-point, away from Γ, VASP relaxed eight defect structures with PBEsol, and then, with r²SCAN, the best at each charge that the defect held. A relaxation stops, often at its first step in the second functional, once it is predicted to gain under 4 meV more in the first or 8 meV in the second, and that gain is counted. One that runs out of steps may have up to 50 meV left. The size correction (after Kumagai and Oba) uses a static permittivity of 11.0 to 11.5 by axis, from our DFT code's perturbation theory with r²SCAN. That functional gives this crystal a direct gap of only 0.36 eV, so the permittivity is a rough one, from a coarse k-mesh that avoids the points of high symmetry.", "Only the nearest neighbours are listed, so longer bonds may be left out.", "The remaining notes are on the crystal's structure and ground state.", "r²SCAN puts Cu's and Ag's filled d levels too high, so such a compound's gap is typically 0.6 to 1.1 eV too narrow, and can close."], "caution": "Some of these results are doubtful; see the notes after them.", "structure": {"cell": {"a": 5.522, "c": 11.131}, "sites": [["Cu", "4a", 0, 0, 0], ["In", "4b", 0, 0, 0.5], ["S", "8d", 0.2217, 0.25, 0.125]], "relaxed_in": "r²SCAN", "starting_structure": "a measured one from the Crystallography Open Database"}, "values": {"host_band_gap_eV": 1.19, "stable_charges": [1, 0], "transition_levels": [{"charges": "+1/0", "above_valence_band_eV": 1.14, "below_conduction_band_eV": 0.05}], "formation_energy_with_fermi_level_at_valence_band_top_eV": {"+1": -0.31, "0": 0.83, "-1": 2.25}, "formation_energy_with_fermi_level_in_mid_gap_eV": 0.28, "growth_for_these_energies": {"favours_the_defect": "most", "chemical_potentials_from_elements_at_0_K_eV": {"Sn": -0.14, "In": -0.89}, "in_equilibrium_with": ["solid SnS from the Materials Project", "solid Cu₃SnS₄ from Alexandria"]}, "unpaired_electrons": {"+1": 0, "0": 1}}, "ground_state": {"method": "r²SCAN", "program": "our DFT code", "energy_above_hull_meV_per_atom": 0, "magnetic_order": "none"}, "notes_on_the_results": {"notes": ["Aligned by the mean electrostatic potential, HSE06's valence-band top lies 0.69 eV below r²SCAN's, and its conduction-band bottom 0.13 eV above r²SCAN's, whose gap is 0.38 eV with the supercell's settings. Unless it is said below, a deep level stays put while those edges move, so its depth changes by that edge's shift.", "No negative state was found to be stable in the gap (though the crossing (0/−1) lies only 0.23 eV inside the conduction band).", "At a charge of +1, it has 4 S at 2.47 Å, where In had 4 S at 2.49 Å. At a charge of 0, with one unpaired electron and 75% of the atoms' spin on one Sn and four S, it has 4 S at 2.62 Å, where In had 4 S at 2.49 Å.", "These further numbers aren't settled. At a charge of 0 the search for a trapped electron found one that is bound by 0.19 eV, but only 20% of it lies on its leading atom. The distortion that traps the electron costs 0.34 eV, so that its light would peak at 0.66 eV.", "With the Fermi level less than 0.31 eV above the valence-band top its energy is below zero, so it would form until it had pushed the Fermi level back."]}, "run_times": {"this_property": ["Our DFT code, r²SCAN single point (8 atoms, 75 k-points): 6 s on 4 vCPUs (AMD EPYC).", "Our DFT code, HSE06 single point (8 atoms, 5×5×5 k-mesh): 32 s on 16 vCPUs (AMD EPYC).", "Our DFT code, r²SCAN single point with band energies (8 atoms, 147 k-points, bands at 4 k-points): 9 s on 4 vCPUs (AMD EPYC).", "Our DFT code, r²SCAN DFPT permittivity and Born charges with their ground state (8 atoms, 75 k-points): 8.7 min on 4 vCPUs (AMD EPYC).", "Our DFT code, r²SCAN DFPT Γ-point phonons with their ground state (8 atoms, 75 k-points): 4.8 min on 16 vCPUs (AMD EPYC).", "pydefect, finite-size charge corrections, 11 runs: 2 to 4 s each on 4 vCPUs (Intel Xeon), summing to 25 s.", "Its runs, timed or not, include those on the perfect crystal, and any on an element, but not those behind its hull of competing phases."]}}